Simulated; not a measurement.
{"formula": "Ti2RhIn", "space_group": "P4/mmm", "property": "relaxed structure and formation energy", "method": {"name": "r²SCAN", "program": "dft", "known_error": "On alloys and other crystals with few anions or none in our tests, it missed measured formation enthalpies by 0.05 eV per atom and volumes by 1.5% on average. Its competing phases and elements may have used any of our builds. Put on one zero, their energies agreed within 0.13 meV per atom in nine of ten, but about one magnetic run in fifty ended in another state."}, "notes": ["A learned potential took the relaxation's first steps, and DFT finished it. No distortion of lower symmetry was looked for, except any that an order of spins or orbitals brings, so the crystal may be unstable against one.", "The hull is built from a list of measured and predicted phases of these elements, in the same method. Most of those were relaxed by a learned potential and then loosely by DFT, which in a few left the potential's cell as it was.", "In our tests the cohesive energies of 22 transition metals missed by 0.4 eV per atom on average, and a compound carries its elements' errors in proportion.", "The states at the Fermi level are averaged over about 0.1 eV.", "The formation energy is relative to ω-Ti (lower in r²SCAN than its usual form), fcc Rh and tetragonal In.", "Our list of phases has no other structure of this formula, so none was compared.", "r²SCAN can give a metal moments that are too large, or that the real one lacks, and can choose the wrong order."], "values": {"formation_energy_eV_per_atom": -0.516, "energy_above_hull_meV_per_atom": 49, "cohesive_energy_eV_per_atom": 4.82, "band_gap_eV": 0.0, "states_at_fermi_level_per_eV_per_atom": 0.93, "unenhanced_sommerfeld_coefficient_mJ_per_K2_per_mol_of_atoms": 2.19, "density_g_per_cm3": 7.64, "volume_Å3_per_atom": 17.04, "magnetic_order": "antiferromagnetic", "kind_of_order_is_decided_in_this_method": true, "net_moment_μB_per_formula_unit": 0.0, "dimensions_of_bonding": 3, "is_polar": false, "nearest_neighbours_Å": {"Ti–Rh": 2.68, "In–In": 2.92}, "neighbours": {"Ti": "4 Rh at 2.68 Å, 5 Ti (4 at 2.92 and 1 at 3.43 Å) and 4 In at 3.08 Å", "Rh": "8 Ti at 2.68 Å and 4 Rh at 2.92 Å [cuboctahedron]", "In": "4 In at 2.92 Å and 8 Ti at 3.08 Å [cuboctahedron]"}, "shortest_distances_of_other_pairs_Å": {"Rh–In": 4.0}, "lowest_mixture_of_other_formulas": [{"formula": "Ti5Rh2In4", "space_group": "Pbam", "share_of_atoms": 0.393, "formation_energy_eV_per_atom": -0.49, "structure_is_by_analogy": true}, {"formula": "Ti2Rh", "space_group": "I4/mmm", "share_of_atoms": 0.321, "formation_energy_eV_per_atom": -0.667, "structure_is_from": "the Materials Project"}, {"formula": "Ti3Rh2In3", "space_group": "P-62m", "share_of_atoms": 0.286, "formation_energy_eV_per_atom": -0.554, "structure_is_from": "the Materials Project"}], "energy_above_that_mixture_meV_per_atom": 49}, "structure": {"cell": {"a": 2.919, "c": 7.999}, "sites": [["Ti", "2g", 0, 0, 0.2141], ["Rh", "1c", 0.5, 0.5, 0], ["In", "1d", 0.5, 0.5, 0.5]], "relaxed_in": "r²SCAN", "before_relaxation": {"source": "a calculated one from the Alexandria database", "space_group": "P4/mmm", "cell": {"a": 2.939, "c": 7.946}, "sites": [["Ti", "2g", 0, 0, 0.2158], ["Rh", "1c", 0.5, 0.5, 0], ["In", "1d", 0.5, 0.5, 0.5]]}}, "run_times": {"relaxation_and_ground_state": ["The learned potential PET-MAD, first guess at the structure, which DFT may not use (4 atoms): 14 s on 4 vCPUs (AMD EPYC).", "r²SCAN single point, 12 runs: from 4 s (4 atoms, 432 k-points, light settings) to 21 s (8 atoms, 216 k-points, spin-polarised, light settings) on 4 vCPUs, summing to 2.4 min.", "r²SCAN single point (8 atoms, 700 k-points, spin-polarised): 14 s on 16 vCPUs (AMD EPYC).", "r²SCAN relaxation (4 atoms, 588 k-points, spin-polarised, 5 steps): 15 s on 4 vCPUs (AMD EPYC).", "r²SCAN relaxation, 3 runs (spin-polarised): from 13 s (8 atoms, 300 k-points, 4 steps) to 28 s (4 atoms, 3,072 k-points, 6 steps) on 16 vCPUs (AMD EPYC), summing to 59 s.", "r²SCAN single point, 4 runs (8 atoms, spin-polarised, light settings): from 18 s (216 k-points) to 19 s (243 k-points) on 4 vCPUs, summing to 75 s.", "r²SCAN single point with band energies (4 atoms, 3,072 k-points, bands at 286 k-points, spin-polarised): 19 s on 16 vCPUs (AMD EPYC).", "Together these used 41 vCPU-minutes."]}}